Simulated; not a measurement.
{"formula": "CaMg(CO3)2", "space_group": "R-3", "property": "point defect", "of": {"defect": "F on O's site"}, "method": {"name": "HSE06 supercell at one k-point, with the atoms held where r²SCAN left them after a search in PBEsol, and corrected for its size", "program": "VASP 6.6.1, with our DFT code for the band gap and the permittivities, and pydefect 0.10.1 for the correction", "known_error": "Twenty donors' levels were 0.13 eV from measured ones on average, but the eight deeper than 0.1 eV were 0.3 off and the worst 1.2."}, "notes": ["Charges from +1 to −1 were calculated, in a supercell of 80 atoms whose images lie 9.6 Å apart. There, at one mean-value k-point, away from Γ, VASP relaxed eight defect structures with PBEsol, and then, with r²SCAN, the best at each charge that the defect held. A relaxation stops, often at its first step in the second functional, once it is predicted to gain under 4 meV more in the first or 8 meV in the second, and that gain is counted. One that runs out of steps may have up to 50 meV left. The size correction (after Kumagai and Oba) uses a static permittivity of 6.4 to 8.0 by axis.", "Only the nearest neighbours are listed, so longer bonds may be left out.", "The remaining notes are on the crystal's structure and ground state.", "The gap in r²SCAN is typically 20 to 30% too narrow, by our tests."], "caution": "Some of these results are doubtful; see the notes after them.", "values": {"host_band_gap_eV": 7.21, "stable_charges": [1, 0, -1], "transition_levels": [{"charges": "+1/0", "above_valence_band_eV": 4.09, "below_conduction_band_eV": 3.12}, {"charges": "0/-1", "above_valence_band_eV": 4.4, "below_conduction_band_eV": 2.81}]}, "structure": {"cell": {"a": 4.81, "c": 15.937}, "sites": [["Ca", "3a", 0, 0, 0], ["Mg", "3b", 0, 0, 0.5], ["C", "6c", 0, 0, 0.2427], ["O", "18f", 0.0342, 0.2826, 0.2437]], "relaxed_in": "r²SCAN", "starting_structure": "a measured one from the Crystallography Open Database"}, "ground_state": {"method": "r²SCAN", "program": "our DFT code", "energy_above_hull_meV_per_atom": 0, "magnetic_order": "none"}, "notes_on_the_results": {"notes": ["VASP then ran HSE06 on three of the defect's structures and on the perfect cell, with the atoms held. Those are the states that were stable in r²SCAN or might become so, and the hybrid hasn't tested any other charge. The valence-band top is the perfect cell's highest level, moved by r²SCAN's step from its k-point to the true top, and the gap of 7.2 eV is HSE06's by our DFT code.", "As the Fermi level rises through the gap, the defect's charge goes from +1 to 0, then −1. (+1/0) lies 4.09 eV above the valence-band top and 3.12 eV below the conduction-band bottom. (0/−1) lies 4.40 eV above the valence-band top and 2.81 eV below the conduction-band bottom.", "Counting from the valence-band top, the study from r²SCAN's energies, in the same gap, has (+1/0) at 3.84 eV; (0/−1) at 4.33 eV.", "At a charge of +1, it has 1 C at 1.44 Å, where O had 1 C at 1.28 Å. At a charge of 0, with one unpaired electron and 58% of the atoms' spin on one C, it has 1 Mg at 1.93 Å, 1 C at 2.13 Å and 1 Ca at 2.22 Å, where O had 1 C at 1.28 Å, 1 Mg at 2.08 Å and 1 Ca at 2.38 Å, and lies 0.4 Å off the site. At a charge of −1, it has 1 Mg at 1.93 Å, 2 Ca at 2.22 to 2.68 Å and 1 C at 2.44 Å, where O had 1 C at 1.28 Å, 1 Mg at 2.08 Å and 1 Ca at 2.38 Å, and lies 0.7 Å off the site, and one C atom has moved 0.8 Å away from the defect's site.", "HSE06 often makes so wide a gap too narrow, by a few tenths of an eV or, in the widest, by over 2 eV, so levels may lie further from one edge or both than is given, and one just inside the true gap may be missed."]}, "run_times": {"this_property": ["Our DFT code, r²SCAN single point (10 atoms, 98 k-points): 5 s on 4 vCPUs (AMD EPYC).", "Our DFT code, HSE06 single point with band energies (10 atoms, 4×4×4 k-mesh, bands at 3 k-points): 19 s on 16 vCPUs (AMD EPYC).", "Our DFT code, r²SCAN single point with band energies (10 atoms, 196 k-points, bands at 4 k-points): 6 s on 4 vCPUs (AMD EPYC).", "Our DFT code, r²SCAN DFPT Γ-point phonons, permittivity and Born charges with their ground state (10 atoms, 98 k-points, further k-points of its own for the field's response): 12 s on 16 vCPUs (AMD EPYC).", "pydefect, finite-size charge corrections, 9 runs: 2 s each on 4 vCPUs, summing to 18 s.", "Its runs, timed or not, include those on the perfect crystal, and the semilocal search for the defect's structures."]}}